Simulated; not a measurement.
{"series": "The Σ3 (77-2)/(1 1 10)[1-10] asymmetric tilt boundary in bcc crystals", "what_changes": "the crystal", "about": "These values are gathered from the members' own records, and the series may have further members that aren't given here. A pair of members is compared in the methods that have both. The methods disagree on it if two put it in opposite orders, each by more than any stated margin, and it's otherwise too close to tell if one is within that margin. Signs are counted likewise. A percentage is null where the mean size is within the margin. Agreement between methods doesn't show that they're right.", "quantities": [{"quantity": "the boundary's energy, in J/m²", "methods_and_checks": ["DFT at 0 K in the DFT code, on the lowest form that a search with potentials found, but for any that was set aside. r²SCAN relaxed it, and PBEsol and RPBE are single points, scaled to their own bulk volumes. The parted faces keep the boundary's repeat, with no larger reconstruction, and may keep part of the boundary. This sort missed its lab check, of clean boundaries in metals. The median of three of our higher-energy boundaries stood for a polycrystal. The energies were measured hot, and ours are at 0 K. Works of separation are unchecked."], "members": [{"member": "Mo", "r²SCAN": 1.558, "PBEsol": 1.499, "RPBE": 1.376}, {"member": "Nb", "r²SCAN": 0.896, "PBEsol": 0.972, "RPBE": 0.867}, {"member": "Ta", "r²SCAN": 1.065, "PBEsol": 1.103, "RPBE": 0.999}, {"member": "W", "r²SCAN": 1.971, "PBEsol": 1.86, "RPBE": 1.729}], "agreement": {"margin": 0.02, "all methods": {"on_each_member's_sign": {"agree": 4, "disagree": 0}, "on_each_pair's_order": {"agree": 6, "disagree": 0}}, "PBEsol against r²SCAN": {"on_each_member's_sign": {"agree": 4, "disagree": 0}, "on_each_pair's_order": {"agree": 6, "disagree": 0}, "mean_difference": -0.014, "mean_absolute_difference_as_percent_of_the_mean_size": 5.2, "mean_absolute_difference_in_changes_between_members_as_percent_of_their_mean_size": 17.7}, "RPBE against r²SCAN": {"on_each_member's_sign": {"agree": 4, "disagree": 0}, "on_each_pair's_order": {"agree": 6, "disagree": 0}, "mean_difference": -0.13, "mean_absolute_difference_as_percent_of_the_mean_size": 9.5, "mean_absolute_difference_in_changes_between_members_as_percent_of_their_mean_size": 20.3}}}, {"quantity": "the work of separation, in J/m²", "methods_and_checks": ["DFT at 0 K in the DFT code, on the lowest form that a search with potentials found, but for any that was set aside. r²SCAN relaxed it, and PBEsol and RPBE are single points, scaled to their own bulk volumes. The parted faces keep the boundary's repeat, with no larger reconstruction, and may keep part of the boundary. This sort missed its lab check, of clean boundaries in metals. The median of three of our higher-energy boundaries stood for a polycrystal. The energies were measured hot, and ours are at 0 K. Works of separation are unchecked."], "members": [{"member": "Mo", "r²SCAN": 5.11, "PBEsol": 5.43, "RPBE": 4.45}, {"member": "Nb", "r²SCAN": 4.02, "PBEsol": 4.22, "RPBE": 3.45}, {"member": "Ta", "r²SCAN": 4.53, "PBEsol": 4.63, "RPBE": 3.88}, {"member": "W", "r²SCAN": 6.03, "PBEsol": 6.21, "RPBE": 5.27}], "agreement": {"margin": 0.04, "all methods": {"on_each_member's_sign": {"agree": 4, "disagree": 0}, "on_each_pair's_order": {"agree": 6, "disagree": 0}}, "PBEsol against r²SCAN": {"on_each_member's_sign": {"agree": 4, "disagree": 0}, "on_each_pair's_order": {"agree": 6, "disagree": 0}, "mean_difference": 0.2, "mean_absolute_difference_as_percent_of_the_mean_size": 4.1, "mean_absolute_difference_in_changes_between_members_as_percent_of_their_mean_size": 10.3}, "RPBE against r²SCAN": {"on_each_member's_sign": {"agree": 4, "disagree": 0}, "on_each_pair's_order": {"agree": 6, "disagree": 0}, "mean_difference": -0.66, "mean_absolute_difference_as_percent_of_the_mean_size": 13.4, "mean_absolute_difference_in_changes_between_members_as_percent_of_their_mean_size": 8.8}}}, {"quantity": "the excess volume, in Å³/Å²", "methods_and_checks": ["DFT at 0 K in the DFT code, on the lowest form that a search with potentials found, but for any that was set aside. r²SCAN relaxed it, and PBEsol and RPBE are single points, scaled to their own bulk volumes. The parted faces keep the boundary's repeat, with no larger reconstruction, and may keep part of the boundary. This sort missed its lab check, of clean boundaries in metals. The median of three of our higher-energy boundaries stood for a polycrystal. The energies were measured hot, and ours are at 0 K. Works of separation are unchecked."], "members": [{"member": "Mo", "r²SCAN": 0.18}, {"member": "Nb", "r²SCAN": 0.11}, {"member": "Ta", "r²SCAN": 0.12}, {"member": "W", "r²SCAN": 0.22}]}]}